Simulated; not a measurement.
{"material": "amorphous Hf₀.₆Zr₀.₄O₂ on 4H-SiC", "family": "amorphous insulators on GaN and silicon carbide", "design": {"channel": "4H-SiC", "host": "Hf", "guest": "Zr", "share": 0.4, "nitrogen": 0}, "what": "one cell of amorphous Hf₀.₆Zr₀.₄O₂", "formula": "Hf20Zr13O66", "method": "Quenched from the melt with the learned potential PET-MAD, which also gave the vibrations, and relaxed with its cell in r²SCAN (our DFT code). The gap with vibrations is from one snapshot, so its difference from the gap at rest is noisy. A gap is at Γ. It passes over one filled level for every 20 anions, and up to as many empty ones that are spread over fewer than ten atoms. The optical permittivity is from r²SCAN in VASP.", "check_against_measurements": {"summary": "Barriers for holes were compared with 18 photoemission values from three groups, mostly of simple oxides on GaN. A change of insulator within one group's values was 0.63 eV off, against 1.03 eV for predicting no change, but among the metal oxides alone it was hardly better than predicting no change. Barriers for electrons failed the same check (1.6 eV off, no better than no change), and oxynitrides, the interface's own dipole and the other properties are unchecked.", "properties": {"barrier for holes": {"bar": "missed, with an error in a change of 0.63 eV, where 0.5 was allowed and predicting no change gives 1.03", "least_change_taken_as_resolved": "0.65 eV"}}, "failed": {"barrier for electrons": "an error in a change of 1.63 eV, against a bar of 0.50 and 1.60 for predicting no change"}}, "known_limit": "Against 12 measured cases on GaN and SiC, ten of this method's conduction edges were within about 0.8 eV, as often high as low. MgO's was about 3 eV too low, and that of an oxide of Al and Ti 1.5 eV too high. So a change in the barrier for electrons between insulators was no better than predicting none.", "caveats": ["By our own rule, a cell is partly crystallised if its cations' strongest Bragg peak is over half a perfect crystal's. Glassy ones have 0.15 to 0.4 of it, and some lie between.", "The hybrid's gaps of these glasses can miss those of real films by about 2 eV either way. Silica's is 9.9 eV against a measured 8.9 (Afanas'ev and Stesmans, 2000), and MgO's barriers on GaN are 2.3 eV for holes and 0.1 for electrons, against a measured 1.2 and 2.8 (Supardan and colleagues, 2019)."], "quench_ps": 13.8, "partly_crystallised": false, "density_g_cm3": 7.332, "optical_permittivity_zz": 4.141, "gap_ev": {"r2scan": 4.362, "hse06": 5.455, "dielectric_dependent_pbe0": 6.141, "dielectric_dependent_pbe0_with_vibrations": 6.104}, "cations": {"Hf": {"anions_around": 6.3, "median_bond_angstrom": 2.116}, "Zr": {"anions_around": 6.385, "median_bond_angstrom": 2.124}}, "largest_force_left_ev_angstrom": 0.039, "structure_from_learned_potential": {"lattice_angstrom": [[10.965, 0.0, 0.0], [0.0, 10.965, 0.0], [0.0, 0.0, 10.965]], "sites_fractional": [["O", 0.801, 0.9193, 0.0701], ["Hf", 0.5565, 0.1952, 0.8506], ["Hf", 0.4964, 0.5947, 0.2336], ["Hf", 0.9788, 0.279, 0.9475], ["O", 0.4425, 0.0324, 0.3594], ["O", 0.812, 0.4333, 0.5337], ["O", 0.3609, 0.11, 0.5902], ["Hf", 0.9569, 0.751, 0.6063], ["Hf", 0.9672, 0.0696, 0.7046], ["Zr", 0.9513, 0.4816, 0.186], ["O", 0.4083, 0.1591, 0.9426], ["O", 0.8435, 0.5984, 0.2861], ["Hf", 0.3814, 0.9846, 0.9529], ["Zr", 0.1213, 0.8369, 0.8399], ["O", 0.0811, 0.892, 0.6559], ["O", 0.2232, 0.3856, 0.674], ["O", 0.7609, 0.5119, 0.8281], ["O", 0.3585, 0.967, 0.148], ["Hf", 0.4248, 0.4463, 0.6883], ["O", 0.2593, 0.9525, 0.8075], ["Zr", 0.3878, 0.6338, 0.9486], ["Hf", 0.6351, 0.8029, 0.9783], ["O", 0.5781, 0.6286, 0.9026], ["O", 0.7881, 0.6781, 0.0278], ["O", 0.1, 0.0372, 0.1963], ["O", 0.4486, 0.8079, 0.9319], ["O", 0.8584, 0.4241, 0.0278], ["O", 0.3178, 0.675, 0.1149], ["O", 0.595, 0.7986, 0.6238], ["Hf", 0.803, 0.7584, 0.203], ["O", 0.4255, 0.318, 0.5701], ["O", 0.175, 0.4139, 0.4433], ["Zr", 0.1546, 0.5372, 0.7522], ["O", 0.459, 0.7624, 0.3377], ["O", 0.7038, 0.0743, 0.8745], ["O", 0.6523, 0.2873, 0.4455], ["O", 0.166, 0.7548, 0.3317], ["Hf", 0.2841, 0.091, 0.2694], ["O", 0.621, 0.1884, 0.6712], ["O", 0.5844, 0.572, 0.399], ["O", 0.5412, 0.379, 0.822], ["O", 0.1355, 0.8595, 0.023], ["Zr", 0.5082, 0.1683, 0.4819], ["O", 0.6025, 0.7428, 0.154], ["O", 0.9324, 0.8295, 0.4414], ["O", 0.5637, 0.9639, 0.0498], ["Hf", 0.7187, 0.4478, 0.3752], ["O", 0.6505, 0.0698, 0.2413], ["O", 0.0743, 0.1334, 0.9492], ["Hf", 0.5285, 0.9211, 0.2424], ["O", 0.1293, 0.2179, 0.353], ["O", 0.8704, 0.3469, 0.2938], ["Zr", 0.2349, 0.364, 0.2604], ["O", 0.9141, 0.0421, 0.3366], ["O", 0.8891, 0.1533, 0.0867], ["O", 0.469, 0.5043, 0.0605], ["O", 0.6438, 0.2654, 0.0074], ["O", 0.2899, 0.2323, 0.157], ["O", 0.9681, 0.9487, 0.8616], ["Hf", 0.6771, 0.6547, 0.7294], ["O", 0.7097, 0.8554, 0.3284], ["O", 0.8103, 0.6602, 0.6133], ["O", 0.5507, 0.5672, 0.6392], ["O", 0.3475, 0.8231, 0.5689], ["O", 0.3411, 0.5816, 0.5579], ["Hf", 0.0608, 0.9129, 0.3398], ["Zr", 0.7062, 0.0929, 0.0721], ["Zr", 0.9766, 0.1997, 0.2605], ["Zr", 0.6388, 0.4535, 0.9963], ["O", 0.9944, 0.6864, 0.7907], ["Hf", 0.2559, 0.9668, 0.6089], ["O", 0.0382, 0.4436, 0.8609], ["O", 0.2194, 0.6842, 0.858], ["Hf", 0.2093, 0.5893, 0.4315], ["O", 0.9799, 0.8242, 0.1893], ["Hf", 0.9047, 0.5791, 0.9162], ["O", 0.1212, 0.1312, 0.6315], ["Hf", 0.4788, 0.7079, 0.5149], ["O", 0.198, 0.9939, 0.4251], ["O", 0.3262, 0.5019, 0.8322], ["Hf", 0.9883, 0.9849, 0.0437], ["O", 0.094, 0.6241, 0.5797], ["O", 0.8684, 0.1451, 0.5547], ["O", 0.6481, 0.4741, 0.1915], ["O", 0.7163, 0.8183, 0.8175], ["O", 0.4974, 0.0049, 0.7952], ["O", 0.119, 0.5389, 0.2532], ["Zr", 0.7895, 0.9713, 0.4521], ["O", 0.6284, 0.0179, 0.5217], ["O", 0.8981, 0.2308, 0.7806], ["O", 0.0229, 0.6105, 0.0581], ["Zr", 0.2348, 0.2593, 0.5395], ["Zr", 0.648, 0.9655, 0.71], ["Hf", 0.146, 0.7103, 0.1511], ["O", 0.3477, 0.5117, 0.3062], ["O", 0.06, 0.329, 0.1375], ["O", 0.3496, 0.24, 0.3789], ["O", 0.8417, 0.933, 0.6354], ["Zr", 0.7739, 0.283, 0.6168]]}, "structure_after_r2scan": {"lattice_angstrom": [[11.084, 0.084, -0.141], [0.084, 10.936, 0.232], [-0.141, 0.232, 10.866]], "sites_fractional": [["O", 0.8017, 0.9199, 0.0736], ["Hf", 0.5578, 0.1964, 0.8503], ["Hf", 0.4929, 0.5943, 0.2316], ["Hf", 0.9767, 0.2782, 0.9467], ["O", 0.4484, 0.039, 0.3536], ["O", 0.8134, 0.4345, 0.534], ["O", 0.3626, 0.0998, 0.5862], ["Hf", 0.9505, 0.7535, 0.6068], ["Hf", 0.9686, 0.0681, 0.6934], ["Zr", 0.9523, 0.4791, 0.1869], ["O", 0.403, 0.1638, 0.925], ["O", 0.8461, 0.5933, 0.2869], ["Hf", 0.3787, 0.9895, 0.9521], ["Zr", 0.1182, 0.8363, 0.842], ["O", 0.0787, 0.893, 0.6542], ["O", 0.2227, 0.3878, 0.6783], ["O", 0.7554, 0.5154, 0.8333], ["O", 0.3563, 0.9718, 0.1461], ["Hf", 0.4247, 0.451, 0.6847], ["O", 0.2585, 0.9473, 0.8085], ["Zr", 0.3866, 0.6384, 0.9483], ["Hf", 0.6304, 0.8086, 0.977], ["O", 0.5747, 0.6362, 0.9], ["O", 0.7867, 0.6798, 0.0282], ["O", 0.1001, 0.0356, 0.1976], ["O", 0.4447, 0.8123, 0.9419], ["O", 0.858, 0.4248, 0.0295], ["O", 0.3188, 0.6734, 0.1165], ["O", 0.5917, 0.805, 0.619], ["Hf", 0.8038, 0.7569, 0.2029], ["O", 0.4237, 0.3102, 0.5848], ["O", 0.1731, 0.4091, 0.4433], ["Zr", 0.1528, 0.5363, 0.7559], ["O", 0.4562, 0.7656, 0.3324], ["O", 0.7047, 0.0767, 0.8828], ["O", 0.648, 0.2933, 0.4461], ["O", 0.1694, 0.75, 0.3276], ["Hf", 0.2837, 0.0902, 0.2703], ["O", 0.6232, 0.1829, 0.672], ["O", 0.5857, 0.5719, 0.396], ["O", 0.5447, 0.3821, 0.8207], ["O", 0.136, 0.8634, 0.0243], ["Zr", 0.5074, 0.1725, 0.4833], ["O", 0.605, 0.7431, 0.1534], ["O", 0.9298, 0.8231, 0.4341], ["O", 0.5629, 0.9715, 0.0555], ["Hf", 0.7206, 0.4505, 0.3718], ["O", 0.6676, 0.058, 0.2546], ["O", 0.0765, 0.1357, 0.955], ["Hf", 0.5287, 0.9217, 0.243], ["O", 0.1357, 0.2116, 0.3539], ["O", 0.874, 0.3432, 0.2969], ["Zr", 0.2378, 0.3642, 0.2616], ["O", 0.9188, 0.0403, 0.3381], ["O", 0.8902, 0.1543, 0.0854], ["O", 0.469, 0.5049, 0.059], ["O", 0.6411, 0.2641, 0.0118], ["O", 0.2912, 0.2347, 0.157], ["O", 0.9699, 0.9541, 0.86], ["Hf", 0.672, 0.6606, 0.7294], ["O", 0.7066, 0.8412, 0.3328], ["O", 0.8085, 0.6612, 0.6198], ["O", 0.5517, 0.5698, 0.6362], ["O", 0.3468, 0.8153, 0.5784], ["O", 0.3445, 0.5795, 0.5475], ["Hf", 0.0611, 0.906, 0.3386], ["Zr", 0.7104, 0.0919, 0.077], ["Zr", 0.9818, 0.1984, 0.2623], ["Zr", 0.638, 0.4538, 0.9949], ["O", 0.9935, 0.6905, 0.792], ["Hf", 0.256, 0.9614, 0.6088], ["O", 0.0343, 0.4445, 0.8624], ["O", 0.208, 0.6777, 0.8769], ["Hf", 0.2038, 0.5853, 0.4324], ["O", 0.9818, 0.8213, 0.187], ["Hf", 0.9006, 0.5826, 0.9159], ["O", 0.124, 0.1304, 0.63], ["Hf", 0.477, 0.711, 0.5122], ["O", 0.2, 0.9818, 0.4243], ["O", 0.3316, 0.5156, 0.8221], ["Hf", 0.9895, 0.9859, 0.0436], ["O", 0.0947, 0.6255, 0.5815], ["O", 0.8682, 0.1498, 0.5488], ["O", 0.6487, 0.4738, 0.1897], ["O", 0.7166, 0.8203, 0.8179], ["O", 0.5054, 0.9987, 0.8016], ["O", 0.1199, 0.5372, 0.2522], ["Zr", 0.7816, 0.9708, 0.4357], ["O", 0.6305, 0.0234, 0.517], ["O", 0.8992, 0.2268, 0.7764], ["O", 0.0186, 0.6124, 0.0569], ["Zr", 0.2386, 0.2584, 0.5477], ["Zr", 0.6496, 0.9698, 0.7071], ["Hf", 0.1466, 0.707, 0.1468], ["O", 0.349, 0.5089, 0.3057], ["O", 0.0596, 0.3295, 0.1386], ["O", 0.3497, 0.2442, 0.3831], ["O", 0.8419, 0.9309, 0.6274], ["Zr", 0.7745, 0.2821, 0.6162]]}, "run_times": ["r²SCAN and HSE06 on the channel's crystal in our DFT code (8 atoms): 8 s on 16 vCPUs (Intel Xeon).", "melt, quench and vibrations of the glass with PET-MAD, 6 runs (99 atoms): 1,323 to 3,395 s each on 4 vCPUs (AMD EPYC, Intel Xeon).", "r²SCAN relaxation of the glass in our DFT code, 6 runs (99 atoms): 97 to 280 s each on 16 vCPUs (AMD EPYC, Intel Xeon).", "levels of the glass in our DFT code, once with HSE06 and twice with dielectric-dependent PBE0, 6 runs (99 atoms): 339 to 911 s each on 16 vCPUs (AMD EPYC, Intel Xeon).", "melt and quench of the insulator on the channel with PET-MAD, 10 runs (270 atoms): 706 to 2,338 s each on 16 vCPUs (AMD EPYC, Intel Xeon).", "r²SCAN relaxation of the stack in our DFT code, 10 runs (366 atoms): 215 to 580 s each on 16 vCPUs (AMD EPYC, Intel Xeon)."]}